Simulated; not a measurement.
{"formula": "PbLuCuS3", "space_group": "Cmcm", "property": "band gap", "method": {"name": "HSE06, without phonons or spin–orbit coupling, but for the values that name the coupling", "program": "dft", "known_error": "In our tests on 56 compounds of Tl, Pb or Bi, HSE06 without spin–orbit coupling missed the measured gap by 0.5 eV on average, and was usually too wide."}, "notes": ["HSE06's band edges were sought on its k-mesh, at points where the ground state's bands lie at or near their edges, and where its own levels pointed to a narrower gap. So a place that symmetry doesn't fix is usually taken from those bands, and is only rough.", "The change that spin–orbit coupling makes to the gap is from HSE06 made self-consistent with it.", "In our tests on 16 gaps under 4 eV, HSE06 with the coupling was 0.2 eV narrower than measured on average, and it can be 1 eV narrower in an ionic crystal.", "Coordinates of k are in the reciprocal axes of the conventional cell."], "values": {"band_gap_eV": 2.34, "gap_type": "indirect", "valence_top_at": "Γ", "conduction_bottom_at": "near k = (0.37, 1, 0)", "least_direct_gap_eV": 2.62, "least_direct_gap_at": "zone-boundary point k = (0, 1, 0)", "band_gap_with_spin_orbit_eV": 1.96, "least_direct_gap_with_spin_orbit_eV": 2.36}, "structure": {"cell": {"a": 3.87, "b": 12.977, "c": 10.029}, "sites": [["Pb", "4c", 0, 0.2484, 0.25], ["Lu", "4a", 0, 0, 0], ["Cu", "4c", 0, 0.5312, 0.25], ["S", "4c", 0, 0.9256, 0.25], ["S", "8f", 0, 0.3647, 0.5638]], "relaxed_in": "r²SCAN", "starting_structure": "a calculated one from the Open Quantum Materials Database"}, "ground_state": {"method": "r²SCAN", "program": "dft", "energy_above_hull_meV_per_atom": 0, "band_gap_eV": 1.69, "band_gap_with_spin_orbit_eV": 1.33, "magnetic_order": "none"}, "run_times": {"this_property": ["HSE06 single point with band energies, 2 runs (12 atoms, bands at 2 k-points): 9 s (20 k-points) and 26 s (48 k-points) on 16 vCPUs.", "HSE06+SOC single point with band energies (12 atoms, 20 k-points, bands at 2 k-points): 49 s on 16 vCPUs (AMD EPYC).", "Together these used 22 vCPU-minutes."]}}